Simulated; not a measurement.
{"series": "dissociative adsorption, as the strain changes (reaction: SiHCl₃(g) → SiHCl₂* + Cl*; crystal: Si₀.₂₅Ge₀.₇₅; face: (001)-2×1; cover of the other sites: H; at the two atoms of one dimer (bare Si and bare Si))", "what_changes": "the strain", "about": "These values are gathered from the members' own records, and the series may have further members that aren't given here. A pair of members is compared in the methods that have both. The methods disagree on it if two put it in opposite orders, each by more than any stated margin, and it's otherwise too close to tell if one is within that margin. Signs are counted likewise. A percentage is null where the mean size is within the margin. Agreement between methods doesn't show that they're right.", "quantities": [{"quantity": "the barrier from the lowest earlier minimum on the surface to the saddle, in eV", "methods_and_checks": ["Plane-wave PAW DFT on slabs in the DFT code, with no zero-point terms. A learned potential proposed the structures, r²SCAN+rVV10 converged them, and any other method is a single point on those. This sort of step missed our check against measurements. Against 3 measured activation energies of hydrides' and HCl's sticking on Si(001) and Ge(001), with zero-point terms added and the lowest of our mechanisms for each, r²SCAN+rVV10 was off by 0.33 eV on average (98% of their mean size), and too low in each. On the same structures the error was 0.26 eV (77%) in HSE06-D3(BJ), 0.21 eV (62%) in rev-vdW-DF2, 0.19 eV (57%) in RPBE. An apparent activation energy of sticking is only a rough measure of the saddle's energy from the gas. RPBE has no dispersion term, so can put a state that dispersion binds, as it does a large adsorbed molecule, far too high. The methods' agreement is therefore also counted without it. A value “on a cluster” is a hybrid's on the slab, corrected to the named method on a cluster that is cut from it, and so isn't independent of that hybrid's."], "members": [{"member": "that of growth on Si", "note": "Its own record lists a doubt.", "r²SCAN+rVV10": 0.23, "HSE06-D3(BJ)": 0.22, "rev-vdW-DF2": 0.26, "RPBE": 0.16, "ωB97M-V on a cluster": 0.28}, {"member": "none", "r²SCAN+rVV10": 0.23, "HSE06-D3(BJ)": 0.21, "rev-vdW-DF2": 0.24, "RPBE": 0.19, "ωB97M-V on a cluster": 0.25}], "agreement": {"margin": 0.03, "all methods but RPBE and ωB97M-V on a cluster": {"on_each_member's_sign": {"agree": 2, "disagree": 0}, "on_each_pair's_order": {"agree": 0, "disagree": 0, "too_close_to_tell": 1}}, "all methods": {"on_each_member's_sign": {"agree": 2, "disagree": 0}, "on_each_pair's_order": {"agree": 0, "disagree": 0, "too_close_to_tell": 1}}, "HSE06-D3(BJ) against r²SCAN+rVV10": {"on_each_member's_sign": {"agree": 2, "disagree": 0}, "on_each_pair's_order": {"agree": 0, "disagree": 0, "too_close_to_tell": 1}, "mean_difference": -0.015, "mean_absolute_difference_as_percent_of_the_mean_size": 6.5, "mean_absolute_difference_in_changes_between_members_as_percent_of_their_mean_size": null}, "rev-vdW-DF2 against r²SCAN+rVV10": {"on_each_member's_sign": {"agree": 2, "disagree": 0}, "on_each_pair's_order": {"agree": 0, "disagree": 0, "too_close_to_tell": 1}, "mean_difference": 0.02, "mean_absolute_difference_as_percent_of_the_mean_size": 8.7, "mean_absolute_difference_in_changes_between_members_as_percent_of_their_mean_size": null}, "RPBE against r²SCAN+rVV10": {"on_each_member's_sign": {"agree": 2, "disagree": 0}, "on_each_pair's_order": {"agree": 0, "disagree": 0, "too_close_to_tell": 1}, "mean_difference": -0.055, "mean_absolute_difference_as_percent_of_the_mean_size": 23.9, "mean_absolute_difference_in_changes_between_members_as_percent_of_their_mean_size": null}, "ωB97M-V on a cluster against r²SCAN+rVV10": {"on_each_member's_sign": {"agree": 2, "disagree": 0}, "on_each_pair's_order": {"agree": 0, "disagree": 0, "too_close_to_tell": 1}, "mean_difference": 0.035, "mean_absolute_difference_as_percent_of_the_mean_size": 15.2, "mean_absolute_difference_in_changes_between_members_as_percent_of_their_mean_size": null}}}, {"quantity": "the largest rise on the whole way from the reactants to the products, any desorption included, in eV", "methods_and_checks": ["Plane-wave PAW DFT on slabs in the DFT code, with no zero-point terms. A learned potential proposed the structures, r²SCAN+rVV10 converged them, and any other method is a single point on those. This sort of step missed our check against measurements. Against 3 measured activation energies of hydrides' and HCl's sticking on Si(001) and Ge(001), with zero-point terms added and the lowest of our mechanisms for each, r²SCAN+rVV10 was off by 0.33 eV on average (98% of their mean size), and too low in each. On the same structures the error was 0.26 eV (77%) in HSE06-D3(BJ), 0.21 eV (62%) in rev-vdW-DF2, 0.19 eV (57%) in RPBE. An apparent activation energy of sticking is only a rough measure of the saddle's energy from the gas. RPBE has no dispersion term, so can put a state that dispersion binds, as it does a large adsorbed molecule, far too high. The methods' agreement is therefore also counted without it. A value “on a cluster” is a hybrid's on the slab, corrected to the named method on a cluster that is cut from it, and so isn't independent of that hybrid's."], "members": [{"member": "that of growth on Si", "note": "Its own record lists a doubt.", "r²SCAN+rVV10": 0.23, "HSE06-D3(BJ)": 0.22, "rev-vdW-DF2": 0.26, "RPBE": 0.49, "ωB97M-V on a cluster": 0.28}, {"member": "none", "r²SCAN+rVV10": 0.23, "HSE06-D3(BJ)": 0.21, "rev-vdW-DF2": 0.24, "RPBE": 0.46, "ωB97M-V on a cluster": 0.25}], "agreement": {"margin": 0.03, "all methods but RPBE and ωB97M-V on a cluster": {"on_each_member's_sign": {"agree": 2, "disagree": 0}, "on_each_pair's_order": {"agree": 0, "disagree": 0, "too_close_to_tell": 1}}, "all methods": {"on_each_member's_sign": {"agree": 2, "disagree": 0}, "on_each_pair's_order": {"agree": 0, "disagree": 0, "too_close_to_tell": 1}}, "HSE06-D3(BJ) against r²SCAN+rVV10": {"on_each_member's_sign": {"agree": 2, "disagree": 0}, "on_each_pair's_order": {"agree": 0, "disagree": 0, "too_close_to_tell": 1}, "mean_difference": -0.015, "mean_absolute_difference_as_percent_of_the_mean_size": 6.5, "mean_absolute_difference_in_changes_between_members_as_percent_of_their_mean_size": null}, "rev-vdW-DF2 against r²SCAN+rVV10": {"on_each_member's_sign": {"agree": 2, "disagree": 0}, "on_each_pair's_order": {"agree": 0, "disagree": 0, "too_close_to_tell": 1}, "mean_difference": 0.02, "mean_absolute_difference_as_percent_of_the_mean_size": 8.7, "mean_absolute_difference_in_changes_between_members_as_percent_of_their_mean_size": null}, "RPBE against r²SCAN+rVV10": {"on_each_member's_sign": {"agree": 2, "disagree": 0}, "on_each_pair's_order": {"agree": 0, "disagree": 0, "too_close_to_tell": 1}, "mean_difference": 0.245, "mean_absolute_difference_as_percent_of_the_mean_size": 106.5, "mean_absolute_difference_in_changes_between_members_as_percent_of_their_mean_size": null}, "ωB97M-V on a cluster against r²SCAN+rVV10": {"on_each_member's_sign": {"agree": 2, "disagree": 0}, "on_each_pair's_order": {"agree": 0, "disagree": 0, "too_close_to_tell": 1}, "mean_difference": 0.035, "mean_absolute_difference_as_percent_of_the_mean_size": 15.2, "mean_absolute_difference_in_changes_between_members_as_percent_of_their_mean_size": null}}}, {"quantity": "the saddle's energy from the gas, in eV", "methods_and_checks": ["Plane-wave PAW DFT on slabs in the DFT code, with no zero-point terms. A learned potential proposed the structures, r²SCAN+rVV10 converged them, and any other method is a single point on those. This sort of step missed our check against measurements. Against 3 measured activation energies of hydrides' and HCl's sticking on Si(001) and Ge(001), with zero-point terms added and the lowest of our mechanisms for each, r²SCAN+rVV10 was off by 0.33 eV on average (98% of their mean size), and too low in each. On the same structures the error was 0.26 eV (77%) in HSE06-D3(BJ), 0.21 eV (62%) in rev-vdW-DF2, 0.19 eV (57%) in RPBE. An apparent activation energy of sticking is only a rough measure of the saddle's energy from the gas. RPBE has no dispersion term, so can put a state that dispersion binds, as it does a large adsorbed molecule, far too high. The methods' agreement is therefore also counted without it. A value “on a cluster” is a hybrid's on the slab, corrected to the named method on a cluster that is cut from it, and so isn't independent of that hybrid's."], "members": [{"member": "that of growth on Si", "note": "Its own record lists a doubt.", "r²SCAN+rVV10": -0.17, "HSE06-D3(BJ)": -0.38, "rev-vdW-DF2": -0.12, "RPBE": 0.49, "ωB97M-V on a cluster": -0.28}, {"member": "none", "r²SCAN+rVV10": -0.16, "HSE06-D3(BJ)": -0.35, "rev-vdW-DF2": -0.13, "RPBE": 0.46, "ωB97M-V on a cluster": -0.27}], "agreement": {"margin": 0.03, "all methods but RPBE and ωB97M-V on a cluster": {"on_each_member's_sign": {"agree": 2, "disagree": 0}, "on_each_pair's_order": {"agree": 0, "disagree": 0, "too_close_to_tell": 1}}, "all methods": {"on_each_member's_sign": {"agree": 0, "disagree": 2}, "on_each_pair's_order": {"agree": 0, "disagree": 0, "too_close_to_tell": 1}}, "HSE06-D3(BJ) against r²SCAN+rVV10": {"on_each_member's_sign": {"agree": 2, "disagree": 0}, "on_each_pair's_order": {"agree": 0, "disagree": 0, "too_close_to_tell": 1}, "mean_difference": -0.2, "mean_absolute_difference_as_percent_of_the_mean_size": 121.2, "mean_absolute_difference_in_changes_between_members_as_percent_of_their_mean_size": null}, "rev-vdW-DF2 against r²SCAN+rVV10": {"on_each_member's_sign": {"agree": 2, "disagree": 0}, "on_each_pair's_order": {"agree": 0, "disagree": 0, "too_close_to_tell": 1}, "mean_difference": 0.04, "mean_absolute_difference_as_percent_of_the_mean_size": 24.2, "mean_absolute_difference_in_changes_between_members_as_percent_of_their_mean_size": null}, "RPBE against r²SCAN+rVV10": {"on_each_member's_sign": {"agree": 0, "disagree": 2}, "on_each_pair's_order": {"agree": 0, "disagree": 0, "too_close_to_tell": 1}, "mean_difference": 0.64, "mean_absolute_difference_as_percent_of_the_mean_size": 387.9, "mean_absolute_difference_in_changes_between_members_as_percent_of_their_mean_size": null}, "ωB97M-V on a cluster against r²SCAN+rVV10": {"on_each_member's_sign": {"agree": 2, "disagree": 0}, "on_each_pair's_order": {"agree": 0, "disagree": 0, "too_close_to_tell": 1}, "mean_difference": -0.11, "mean_absolute_difference_as_percent_of_the_mean_size": 66.7, "mean_absolute_difference_in_changes_between_members_as_percent_of_their_mean_size": null}}}, {"quantity": "the adsorption energy, in eV", "methods_and_checks": ["Plane-wave PAW DFT on slabs in the DFT code, with no zero-point terms. A learned potential proposed the structures, r²SCAN+rVV10 converged them, and any other method is a single point on those. This sort of step missed our check against measurements. Against 3 measured activation energies of hydrides' and HCl's sticking on Si(001) and Ge(001), with zero-point terms added and the lowest of our mechanisms for each, r²SCAN+rVV10 was off by 0.33 eV on average (98% of their mean size), and too low in each. On the same structures the error was 0.26 eV (77%) in HSE06-D3(BJ), 0.21 eV (62%) in rev-vdW-DF2, 0.19 eV (57%) in RPBE. An apparent activation energy of sticking is only a rough measure of the saddle's energy from the gas. RPBE has no dispersion term, so can put a state that dispersion binds, as it does a large adsorbed molecule, far too high. The methods' agreement is therefore also counted without it. A value “on a cluster” is a hybrid's on the slab, corrected to the named method on a cluster that is cut from it, and so isn't independent of that hybrid's."], "members": [{"member": "that of growth on Si", "note": "Its own record lists a doubt.", "r²SCAN+rVV10": -0.4, "HSE06-D3(BJ)": -0.6, "rev-vdW-DF2": -0.39, "RPBE": 0.33, "ωB97M-V on a cluster": -0.55}, {"member": "none", "r²SCAN+rVV10": -0.39, "HSE06-D3(BJ)": -0.56, "rev-vdW-DF2": -0.37, "RPBE": 0.27, "ωB97M-V on a cluster": -0.53}], "agreement": {"margin": 0.03, "all methods but RPBE and ωB97M-V on a cluster": {"on_each_member's_sign": {"agree": 2, "disagree": 0}, "on_each_pair's_order": {"agree": 0, "disagree": 0, "too_close_to_tell": 1}}, "all methods": {"on_each_member's_sign": {"agree": 0, "disagree": 2}, "on_each_pair's_order": {"agree": 0, "disagree": 1}}, "HSE06-D3(BJ) against r²SCAN+rVV10": {"on_each_member's_sign": {"agree": 2, "disagree": 0}, "on_each_pair's_order": {"agree": 0, "disagree": 0, "too_close_to_tell": 1}, "mean_difference": -0.185, "mean_absolute_difference_as_percent_of_the_mean_size": 46.8, "mean_absolute_difference_in_changes_between_members_as_percent_of_their_mean_size": null}, "rev-vdW-DF2 against r²SCAN+rVV10": {"on_each_member's_sign": {"agree": 2, "disagree": 0}, "on_each_pair's_order": {"agree": 0, "disagree": 0, "too_close_to_tell": 1}, "mean_difference": 0.015, "mean_absolute_difference_as_percent_of_the_mean_size": 3.8, "mean_absolute_difference_in_changes_between_members_as_percent_of_their_mean_size": null}, "RPBE against r²SCAN+rVV10": {"on_each_member's_sign": {"agree": 0, "disagree": 2}, "on_each_pair's_order": {"agree": 0, "disagree": 0, "too_close_to_tell": 1}, "mean_difference": 0.695, "mean_absolute_difference_as_percent_of_the_mean_size": 175.9, "mean_absolute_difference_in_changes_between_members_as_percent_of_their_mean_size": null}, "ωB97M-V on a cluster against r²SCAN+rVV10": {"on_each_member's_sign": {"agree": 2, "disagree": 0}, "on_each_pair's_order": {"agree": 0, "disagree": 0, "too_close_to_tell": 1}, "mean_difference": -0.145, "mean_absolute_difference_as_percent_of_the_mean_size": 36.7, "mean_absolute_difference_in_changes_between_members_as_percent_of_their_mean_size": null}}}, {"quantity": "the reaction energy, in eV", "methods_and_checks": ["Plane-wave PAW DFT on slabs in the DFT code, with no zero-point terms. A learned potential proposed the structures, r²SCAN+rVV10 converged them, and any other method is a single point on those. This sort of step missed our check against measurements. Against 3 measured activation energies of hydrides' and HCl's sticking on Si(001) and Ge(001), with zero-point terms added and the lowest of our mechanisms for each, r²SCAN+rVV10 was off by 0.33 eV on average (98% of their mean size), and too low in each. On the same structures the error was 0.26 eV (77%) in HSE06-D3(BJ), 0.21 eV (62%) in rev-vdW-DF2, 0.19 eV (57%) in RPBE. An apparent activation energy of sticking is only a rough measure of the saddle's energy from the gas. RPBE has no dispersion term, so can put a state that dispersion binds, as it does a large adsorbed molecule, far too high. The methods' agreement is therefore also counted without it. A value “on a cluster” is a hybrid's on the slab, corrected to the named method on a cluster that is cut from it, and so isn't independent of that hybrid's."], "members": [{"member": "that of growth on Si", "note": "Its own record lists a doubt.", "r²SCAN+rVV10": -2.42, "HSE06-D3(BJ)": -2.65, "rev-vdW-DF2": -2.17, "RPBE": -1.48, "ωB97M-V on a cluster": -2.54}, {"member": "none", "r²SCAN+rVV10": -2.46, "HSE06-D3(BJ)": -2.69, "rev-vdW-DF2": -2.23, "RPBE": -1.47}], "agreement": {"margin": 0.03, "all methods but RPBE and ωB97M-V on a cluster": {"on_each_member's_sign": {"agree": 2, "disagree": 0}, "on_each_pair's_order": {"agree": 1, "disagree": 0}}, "all methods": {"on_each_member's_sign": {"agree": 2, "disagree": 0}, "on_each_pair's_order": {"agree": 0, "disagree": 0, "too_close_to_tell": 1}}, "HSE06-D3(BJ) against r²SCAN+rVV10": {"on_each_member's_sign": {"agree": 2, "disagree": 0}, "on_each_pair's_order": {"agree": 1, "disagree": 0}, "mean_difference": -0.23, "mean_absolute_difference_as_percent_of_the_mean_size": 9.4, "mean_absolute_difference_in_changes_between_members_as_percent_of_their_mean_size": 0.0}, "rev-vdW-DF2 against r²SCAN+rVV10": {"on_each_member's_sign": {"agree": 2, "disagree": 0}, "on_each_pair's_order": {"agree": 1, "disagree": 0}, "mean_difference": 0.24, "mean_absolute_difference_as_percent_of_the_mean_size": 9.8, "mean_absolute_difference_in_changes_between_members_as_percent_of_their_mean_size": 50.0}, "RPBE against r²SCAN+rVV10": {"on_each_member's_sign": {"agree": 2, "disagree": 0}, "on_each_pair's_order": {"agree": 0, "disagree": 0, "too_close_to_tell": 1}, "mean_difference": 0.965, "mean_absolute_difference_as_percent_of_the_mean_size": 39.5, "mean_absolute_difference_in_changes_between_members_as_percent_of_their_mean_size": 125.0}}}]}